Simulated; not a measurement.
{"formula": "K2Sc2Sb2S", "space_group": "I4/mmm", "property": "Mössbauer parameters", "of": {"nucleus": "121Sb"}, "method": {"name": "r²SCAN+rVV10", "program": "dft", "known_error": "In our tests its isomer shifts missed 16 measured ones by 0.5 mm/s on average, and its quadrupole couplings missed 83 measured ones of various elements, three of them Sb's, by 10% in the median."}, "notes": ["The parameters are for atoms at rest. Velocities are for the γ ray of 37.13 keV. The coupling is eQVzz, for the ground level's tabulated quadrupole moment Q of −543 mb (Stone, IAEA, INDC(NDS)-0833, 2021).", "The isomer shift is against InSb, from the density at the nucleus by a straight line that is fitted to the measured shifts of 16 sites. In our tests that line put InSb itself at +0.47 mm/s, and not at zero. How well it ranks similar crystals hasn't been tested.", "Spin–orbit coupling is left out, which can move the gradients at and beside Sb. In our tests it moved some heavy elements' by next to nothing, and Bi's in Bi₂Se₃ by over half."], "structure": {"cell": {"a": 4.899, "c": 17.511}, "sites": [["K", "4e", 0, 0, 0.181], ["Sc", "4c", 0, 0.5, 0], ["Sb", "4e", 0, 0, 0.3905], ["S", "2a", 0, 0, 0]], "relaxed_in": "r²SCAN+rVV10", "starting_structure": "a calculated one from the Alexandria database"}, "values": {"sites": {"Sb": {"isomer_shift_mm_per_s": 0.95, "quadrupole_coupling_mm_per_s": 1.47, "Vzz_1e21_V_per_m2": -3.34, "asymmetry": 0, "Vzz_axis": "along c"}}}, "ground_state": {"method": "r²SCAN+rVV10", "program": "dft", "energy_above_hull_meV_per_atom": 0, "magnetic_order": "none"}, "notes_on_the_results": {"notes": ["By Löwdin's projections, Sb's valence shell holds 1.70 s and 4.31 p electrons, of which the p orbital along the axis of Vzz holds 1.45 electrons, and the two across it 1.43 each on average. These counts move charge from anions to cations, so they compare only between sites with like neighbours, and to about 0.03 electron. In our tests an imbalance of under 0.2 electron followed the gradient poorly. In a few test crystals an s electron was worth about −19 mm/s of shift, and a p electron +1."]}, "run_times": {"this_property": ["r²SCAN+rVV10 single point with electric field gradients, 2 runs (7 atoms): 7 s (972 k-points) and 9 s (1,944 k-points) on 16 vCPUs (AMD EPYC).", "r²SCAN+rVV10 single point (7 atoms, 392 k-points): 41 s on 4 vCPUs (Intel Xeon).", "Together these used 7.0 vCPU-minutes."]}}